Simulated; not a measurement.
{"material": "amorphous Al₀.₉Hf₀.₁O₁.₃₃N₀.₁₅ on GaN", "family": "amorphous insulators on GaN and silicon carbide", "design": {"channel": "GaN", "host": "Al", "guest": "Hf", "share": 0.1, "nitrogen": 0.1}, "what": "one periodic stack of amorphous Al₀.₉Hf₀.₁O₁.₃₃N₀.₁₅ and GaN(0001), with two interfaces", "formula": "Al46Ga120Hf5H18N128O76", "method": "Quenched from the melt with the learned potential PET-MAD, and partly relaxed in r²SCAN with the channel's inner planes held. The barriers use this stack's line-up, HSE06 edges for the channel, and dielectric-dependent PBE0 edges for the vibrating glass. The channel is two mirrored halves, whose backs are capped with hydrogen and face each other across a gap.", "check_against_measurements": {"summary": "Barriers for holes were compared with 18 photoemission values from three groups, mostly of simple oxides on GaN. A change of insulator within one group's values was 0.63 eV off, against 1.03 eV for predicting no change, but among the metal oxides alone it was hardly better than predicting no change. Barriers for electrons failed the same check (1.6 eV off, no better than no change), and oxynitrides, the interface's own dipole and the other properties are unchecked.", "properties": {"barrier for holes": {"bar": "missed, with an error in a change of 0.63 eV, where 0.5 was allowed and predicting no change gives 1.03", "least_change_taken_as_resolved": "0.65 eV"}}, "failed": {"barrier for electrons": "an error in a change of 1.63 eV, against a bar of 0.50 and 1.60 for predicting no change"}}, "known_limit": "Against 12 measured cases on GaN and SiC, ten of this method's conduction edges were within about 0.8 eV, as often high as low. MgO's was about 3 eV too low, and that of an oxide of Al and Ti 1.5 eV too high. So a change in the barrier for electrons between insulators was no better than predicting none.", "caveats": ["By our own rule, a cell is partly crystallised if its cations' strongest Bragg peak is over half a perfect crystal's. Glassy ones have 0.15 to 0.4 of it, and some lie between.", "The hybrid's gaps of these glasses can miss those of real films by about 2 eV either way. Silica's is 9.9 eV against a measured 8.9 (Afanas'ev and Stesmans, 2000), and MgO's barriers on GaN are 2.3 eV for holes and 0.1 for electrons, against a measured 1.2 and 2.8 (Supardan and colleagues, 2019)."], "against_photoemission": "This very pair wasn't compared. In the check's Al₂O₃ on GaN, the insulator's conduction edge over the channel's valence edge is 0.13 eV above the median of 3 series of measurements (whose values span 0.8 eV), and the barrier for holes is within 0.1 eV of the median of 2 series of measurements (whose values span 0.8 eV). Nitrogen moves the valence edge, and this design may miss by another amount.", "quench_ps": 13.8, "partly_crystallised": false, "strongest_bragg_peak_of_the_cations": 0.3, "barriers_ev": {"electrons": 2.35, "holes": 0.91}, "r2scan_gap_at_one_k_point_ev": 1.396, "largest_force_left_ev_angstrom": 0.105, "structure_from_learned_potential": {"lattice_angstrom": [[9.567, 5.524, 0.0], [-9.567, 5.524, 0.0], [0.0, 0.0, 45.212]], "sites_fractional": [["Ga", 0.0027, 0.4978, 0.6229], ["Ga", 0.1724, 0.8379, 0.62], ["Ga", 0.9958, 0.9979, 0.6179], ["Ga", 0.1628, 0.3285, 0.6198], ["Ga", 0.3308, 0.663, 0.618], ["Ga", 0.3325, 0.1661, 0.6205], ["Ga", 0.4966, 0.4947, 0.6191], ["Ga", 0.6629, 0.8271, 0.6197], ["Ga", 0.5022, 0.9999, 0.6196], ["Ga", 0.665, 0.338, 0.6211], ["Ga", 0.8432, 0.6676, 0.6227], ["Ga", 0.8268, 0.16, 0.6197], ["N", 0.1647, 0.6673, 0.6066], ["N", 0.3373, 0.0026, 0.6058], ["N", 0.1654, 0.1631, 0.6061], ["N", 0.3286, 0.4939, 0.6051], ["N", 0.4999, 0.8322, 0.6057], ["N", 0.4959, 0.3297, 0.6054], ["N", 0.6717, 0.6629, 0.6076], ["N", 0.8281, 0.9957, 0.6055], ["N", 0.6667, 0.1702, 0.6067], ["N", 0.8378, 0.5011, 0.6075], ["N", 0.0026, 0.8335, 0.606], ["N", 0.9954, 0.3286, 0.6067], ["Ga", 0.1656, 0.6665, 0.5633], ["Ga", 0.3338, 0.0006, 0.5629], ["Ga", 0.1673, 0.1667, 0.5628], ["Ga", 0.3326, 0.4987, 0.5625], ["Ga", 0.5002, 0.8336, 0.5627], ["Ga", 0.4995, 0.3325, 0.5628], ["Ga", 0.6682, 0.666, 0.5636], ["Ga", 0.8324, 0.9997, 0.5625], ["Ga", 0.6668, 0.1678, 0.5633], ["Ga", 0.8344, 0.5005, 0.564], ["Ga", 0.0, 0.8325, 0.563], ["Ga", 0.9994, 0.3333, 0.5634], ["N", 0.0, 0.5, 0.549], ["N", 0.1667, 0.8333, 0.549], ["N", 0.0, 0.0, 0.549], ["N", 0.1667, 0.3333, 0.549], ["N", 0.3333, 0.6667, 0.549], ["N", 0.3333, 0.1667, 0.549], ["N", 0.5, 0.5, 0.549], ["N", 0.6667, 0.8333, 0.549], ["N", 0.5, 0.0, 0.549], ["N", 0.6667, 0.3333, 0.549], ["N", 0.8333, 0.6667, 0.549], ["N", 0.8333, 0.1667, 0.549], ["Ga", 0.0, 0.5, 0.5057], ["Ga", 0.1667, 0.8333, 0.5057], ["Ga", 0.0, 0.0, 0.5057], ["Ga", 0.1667, 0.3333, 0.5057], ["Ga", 0.3333, 0.6667, 0.5057], ["Ga", 0.3333, 0.1667, 0.5057], ["Ga", 0.5, 0.5, 0.5057], ["Ga", 0.6667, 0.8333, 0.5057], ["Ga", 0.5, 0.0, 0.5057], ["Ga", 0.6667, 0.3333, 0.5057], ["Ga", 0.8333, 0.6667, 0.5057], ["Ga", 0.8333, 0.1667, 0.5057], ["N", 0.1667, 0.6667, 0.4915], ["N", 0.3333, 1.0, 0.4915], ["N", 0.1667, 0.1667, 0.4915], ["N", 0.3333, 0.5, 0.4915], ["N", 0.5, 0.8333, 0.4915], ["N", 0.5, 0.3333, 0.4915], ["N", 0.6667, 0.6667, 0.4915], ["N", 0.8333, 1.0, 0.4915], ["N", 0.6667, 0.1667, 0.4915], ["N", 0.8333, 0.5, 0.4915], ["N", 0.0, 0.8333, 0.4915], ["N", 1.0, 0.3333, 0.4915], ["Ga", 0.1667, 0.6667, 0.4482], ["Ga", 0.3333, 1.0, 0.4482], ["Ga", 0.1667, 0.1667, 0.4482], ["Ga", 0.3333, 0.5, 0.4482], ["Ga", 0.5, 0.8333, 0.4482], ["Ga", 0.5, 0.3333, 0.4482], ["Ga", 0.6667, 0.6667, 0.4482], ["Ga", 0.8333, 1.0, 0.4482], ["Ga", 0.6667, 0.1667, 0.4482], ["Ga", 0.8333, 0.5, 0.4482], ["Ga", 0.0, 0.8333, 0.4482], ["Ga", 1.0, 0.3333, 0.4482], ["N", 0.0, 0.5, 0.4341], ["N", 0.1667, 0.8333, 0.4341], ["N", 0.0, 0.0, 0.4341], ["N", 0.1667, 0.3333, 0.4341], ["N", 0.3333, 0.6667, 0.4341], ["N", 0.3333, 0.1667, 0.4341], ["N", 0.5, 0.5, 0.4341], ["N", 0.6667, 0.8333, 0.4341], ["N", 0.5, 0.0, 0.4341], ["N", 0.6667, 0.3333, 0.4341], ["N", 0.8333, 0.6667, 0.4341], ["N", 0.8333, 0.1667, 0.4341], ["Ga", 0.0, 0.5, 0.3908], ["Ga", 0.1667, 0.8333, 0.3908], ["Ga", 0.0, 0.0, 0.3908], ["Ga", 0.1667, 0.3333, 0.3908], ["Ga", 0.3333, 0.6667, 0.3908], ["Ga", 0.3333, 0.1667, 0.3908], ["Ga", 0.5, 0.5, 0.3908], ["Ga", 0.6667, 0.8333, 0.3908], ["Ga", 0.5, 0.0, 0.3908], ["Ga", 0.6667, 0.3333, 0.3908], ["Ga", 0.8333, 0.6667, 0.3908], ["Ga", 0.8333, 0.1667, 0.3908], ["N", 0.1667, 0.6667, 0.3766], ["N", 0.3333, 1.0, 0.3766], ["N", 0.1667, 0.1667, 0.3766], ["N", 0.3333, 0.5, 0.3766], ["N", 0.5, 0.8333, 0.3766], ["N", 0.5, 0.3333, 0.3766], ["N", 0.6667, 0.6667, 0.3766], ["N", 0.8333, 1.0, 0.3766], ["N", 0.6667, 0.1667, 0.3766], ["N", 0.8333, 0.5, 0.3766], ["N", 0.0, 0.8333, 0.3766], ["N", 1.0, 0.3333, 0.3766], ["H", 0.3333, 1.0, 0.3541], ["H", 0.1667, 0.1667, 0.3541], ["H", 0.3333, 0.5, 0.3541], ["H", 0.5, 0.8333, 0.3541], ["H", 0.6667, 0.6667, 0.3541], ["H", 0.6667, 0.1667, 0.3541], ["H", 0.8333, 0.5, 0.3541], ["H", 0.0, 0.8333, 0.3541], ["H", 1.0, 0.3333, 0.3541], ["Ga", 0.9974, 0.5027, 0.0021], ["Ga", 0.1769, 0.8445, 0.9978], ["Ga", 0.0065, 0.0123, 0.0014], ["Ga", 0.1651, 0.3359, 0.0005], ["Ga", 0.3301, 0.6666, 0.0017], ["Ga", 0.3369, 0.1747, 0.0018], ["Ga", 0.5045, 0.5067, 0.0005], ["Ga", 0.6719, 0.8342, 0.9965], ["Ga", 0.5036, 0.0005, 0.0007], ["Ga", 0.6642, 0.3367, 0.0018], ["Ga", 0.8374, 0.6769, 0.9967], ["Ga", 0.8315, 0.1674, 0.0017], ["N", 0.1643, 0.6729, 0.0143], ["N", 0.3391, 0.0068, 0.0142], ["N", 0.172, 0.1755, 0.0156], ["N", 0.3338, 0.5016, 0.0138], ["N", 0.5019, 0.8314, 0.0139], ["N", 0.5014, 0.3395, 0.0153], ["N", 0.6718, 0.6722, 0.0139], ["N", 0.8345, 0.0024, 0.0144], ["N", 0.6651, 0.1696, 0.0152], ["N", 0.8321, 0.5075, 0.0134], ["N", 0.0073, 0.841, 0.0119], ["N", 0.9986, 0.335, 0.0151], ["Ga", 0.1665, 0.6682, 0.0576], ["Ga", 0.334, 0.0004, 0.0574], ["Ga", 0.1673, 0.1679, 0.0582], ["Ga", 0.3337, 0.5, 0.0574], ["Ga", 0.5014, 0.833, 0.0571], ["Ga", 0.5002, 0.3343, 0.0581], ["Ga", 0.6681, 0.6683, 0.0568], ["Ga", 0.8326, 0.9994, 0.0573], ["Ga", 0.6661, 0.1667, 0.058], ["Ga", 0.833, 0.5019, 0.0572], ["Ga", 0.001, 0.8336, 0.0564], ["Ga", 0.9999, 0.3331, 0.058], ["N", 0.0, 0.5, 0.0716], ["N", 0.1667, 0.8333, 0.0716], ["N", 0.0, 0.0, 0.0716], ["N", 0.1667, 0.3333, 0.0716], ["N", 0.3333, 0.6667, 0.0716], ["N", 0.3333, 0.1667, 0.0716], ["N", 0.5, 0.5, 0.0716], ["N", 0.6667, 0.8333, 0.0716], ["N", 0.5, 0.0, 0.0716], ["N", 0.6667, 0.3333, 0.0716], ["N", 0.8333, 0.6667, 0.0716], ["N", 0.8333, 0.1667, 0.0716], ["Ga", 0.0, 0.5, 0.1149], ["Ga", 0.1667, 0.8333, 0.1149], ["Ga", 0.0, 0.0, 0.1149], ["Ga", 0.1667, 0.3333, 0.1149], ["Ga", 0.3333, 0.6667, 0.1149], ["Ga", 0.3333, 0.1667, 0.1149], ["Ga", 0.5, 0.5, 0.1149], ["Ga", 0.6667, 0.8333, 0.1149], ["Ga", 0.5, 0.0, 0.1149], ["Ga", 0.6667, 0.3333, 0.1149], ["Ga", 0.8333, 0.6667, 0.1149], ["Ga", 0.8333, 0.1667, 0.1149], ["N", 0.1667, 0.6667, 0.129], ["N", 0.3333, 1.0, 0.129], ["N", 0.1667, 0.1667, 0.129], ["N", 0.3333, 0.5, 0.129], ["N", 0.5, 0.8333, 0.129], ["N", 0.5, 0.3333, 0.129], ["N", 0.6667, 0.6667, 0.129], ["N", 0.8333, 1.0, 0.129], ["N", 0.6667, 0.1667, 0.129], ["N", 0.8333, 0.5, 0.129], ["N", 0.0, 0.8333, 0.129], ["N", 1.0, 0.3333, 0.129], ["Ga", 0.1667, 0.6667, 0.1723], ["Ga", 0.3333, 1.0, 0.1723], ["Ga", 0.1667, 0.1667, 0.1723], ["Ga", 0.3333, 0.5, 0.1723], ["Ga", 0.5, 0.8333, 0.1723], ["Ga", 0.5, 0.3333, 0.1723], ["Ga", 0.6667, 0.6667, 0.1723], ["Ga", 0.8333, 1.0, 0.1723], ["Ga", 0.6667, 0.1667, 0.1723], ["Ga", 0.8333, 0.5, 0.1723], ["Ga", 0.0, 0.8333, 0.1723], ["Ga", 1.0, 0.3333, 0.1723], ["N", 0.0, 0.5, 0.1865], ["N", 0.1667, 0.8333, 0.1865], ["N", 0.0, 0.0, 0.1865], ["N", 0.1667, 0.3333, 0.1865], ["N", 0.3333, 0.6667, 0.1865], ["N", 0.3333, 0.1667, 0.1865], ["N", 0.5, 0.5, 0.1865], ["N", 0.6667, 0.8333, 0.1865], ["N", 0.5, 0.0, 0.1865], ["N", 0.6667, 0.3333, 0.1865], ["N", 0.8333, 0.6667, 0.1865], ["N", 0.8333, 0.1667, 0.1865], ["Ga", 0.0, 0.5, 0.2298], ["Ga", 0.1667, 0.8333, 0.2298], ["Ga", 0.0, 0.0, 0.2298], ["Ga", 0.1667, 0.3333, 0.2298], ["Ga", 0.3333, 0.6667, 0.2298], ["Ga", 0.3333, 0.1667, 0.2298], ["Ga", 0.5, 0.5, 0.2298], ["Ga", 0.6667, 0.8333, 0.2298], ["Ga", 0.5, 0.0, 0.2298], ["Ga", 0.6667, 0.3333, 0.2298], ["Ga", 0.8333, 0.6667, 0.2298], ["Ga", 0.8333, 0.1667, 0.2298], ["N", 0.1667, 0.6667, 0.2439], ["N", 0.3333, 1.0, 0.2439], ["N", 0.1667, 0.1667, 0.2439], ["N", 0.3333, 0.5, 0.2439], ["N", 0.5, 0.8333, 0.2439], ["N", 0.5, 0.3333, 0.2439], ["N", 0.6667, 0.6667, 0.2439], ["N", 0.8333, 1.0, 0.2439], ["N", 0.6667, 0.1667, 0.2439], ["N", 0.8333, 0.5, 0.2439], ["N", 0.0, 0.8333, 0.2439], ["N", 1.0, 0.3333, 0.2439], ["H", 0.3333, 1.0, 0.2665], ["H", 0.1667, 0.1667, 0.2665], ["H", 0.3333, 0.5, 0.2665], ["H", 0.5, 0.8333, 0.2665], ["H", 0.6667, 0.6667, 0.2665], ["H", 0.6667, 0.1667, 0.2665], ["H", 0.8333, 0.5, 0.2665], ["H", 0.0, 0.8333, 0.2665], ["H", 1.0, 0.3333, 0.2665], ["O", 0.9491, 0.1175, 0.706], ["O", 0.5027, 0.5854, 0.816], ["O", 0.6729, 0.3169, 0.8688], ["O", 0.4756, 0.4936, 0.6591], ["O", 0.9568, 0.7449, 0.8103], ["N", 0.0206, 0.4899, 0.6645], ["Al", 0.4524, 0.1199, 0.7382], ["O", 0.9344, 0.9699, 0.763], ["O", 0.9567, 0.1158, 0.9142], ["O", 0.8458, 0.3206, 0.9114], ["O", 0.3766, 0.5441, 0.8712], ["Al", 0.5416, 0.9025, 0.8841], ["O", 0.6041, 0.5926, 0.7042], ["O", 0.2928, 0.878, 0.8084], ["O", 0.6209, 0.4816, 0.915], ["O", 0.7908, 0.2578, 0.7057], ["O", 0.5907, 0.3435, 0.741], ["O", 0.3103, 0.6998, 0.8499], ["Hf", 0.9762, 0.304, 0.6864], ["Al", 0.1151, 0.7797, 0.7931], ["O", 0.6499, 0.3736, 0.6595], ["Al", 0.3607, 0.0272, 0.6788], ["O", 0.8976, 0.4713, 0.8282], ["O", 0.3412, 0.6511, 0.6577], ["N", 0.3387, 0.329, 0.7115], ["O", 0.5128, 0.81, 0.8051], ["O", 0.4397, 0.1627, 0.915], ["O", 0.1274, 0.0091, 0.8021], ["O", 0.9768, 0.4675, 0.9614], ["Al", 0.6406, 0.4593, 0.8778], ["Al", 0.8121, 0.9606, 0.6793], ["O", 0.7153, 0.6282, 0.7644], ["Al", 0.9422, 0.9102, 0.8152], ["O", 0.6634, 0.4619, 0.8093], ["Al", 0.8199, 0.9913, 0.7371], ["Al", 0.1219, 0.0181, 0.7598], ["O", 0.8971, 0.2383, 0.8606], ["Al", 0.3227, 0.296, 0.7628], ["O", 0.6982, 0.1799, 0.8176], ["O", 0.1794, 0.2656, 0.8468], ["Al", 0.3527, 0.8191, 0.9436], ["Al", 0.7667, 0.3687, 0.7293], ["O", 0.3654, 0.2846, 0.8021], ["O", 0.1152, 0.9887, 0.7071], ["Al", 0.3126, 0.3647, 0.8759], ["O", 0.7897, 0.1604, 0.9612], ["Al", 0.0147, 0.2368, 0.8351], ["N", 0.3962, 0.7936, 0.9075], ["Al", 0.1376, 0.4941, 0.9445], ["O", 0.8107, 0.8578, 0.7109], ["Al", 0.1201, 0.208, 0.9342], ["O", 0.2632, 0.2886, 0.9105], ["Al", 0.6189, 0.7325, 0.7919], ["O", 0.6042, 0.8076, 0.8627], ["Hf", 0.5374, 0.3913, 0.6919], ["O", 0.5007, 0.0155, 0.6605], ["Al", 0.6697, 0.9893, 0.9443], ["O", 0.8421, 0.7111, 0.9557], ["O", 0.2783, 0.6511, 0.9615], ["O", 0.6599, 0.3312, 0.9599], ["O", 0.8227, 0.5229, 0.7108], ["O", 0.7532, 0.6132, 0.8587], ["Al", 0.2939, 0.8477, 0.8473], ["O", 0.7574, 0.7999, 0.8181], ["Al", 0.6927, 0.4619, 0.7712], ["O", 0.3839, 0.4749, 0.761], ["Al", 0.7604, 0.7857, 0.8623], ["Al", 0.6441, 0.1066, 0.6876], ["O", 0.6841, 0.0313, 0.9051], ["O", 0.3241, 0.1634, 0.6631], ["O", 0.5261, 0.177, 0.701], ["Al", 0.2739, 0.0458, 0.9355], ["Hf", 0.9205, 0.9098, 0.9304], ["O", 0.1389, 0.8007, 0.8639], ["Al", 0.6712, 0.6519, 0.9371], ["O", 0.1264, 0.8546, 0.7576], ["O", 0.5088, 0.9618, 0.96], ["O", 0.1294, 0.6829, 0.7058], ["O", 0.6556, 0.814, 0.6611], ["Al", 0.5038, 0.8161, 0.7303], ["O", 0.0956, 0.6205, 0.7822], ["Al", 0.7067, 0.7055, 0.7319], ["Al", 0.978, 0.1562, 0.7798], ["Al", 0.4966, 0.4269, 0.8223], ["O", 0.9488, 0.9072, 0.857], ["O", 0.1457, 0.3465, 0.9592], ["O", 0.6347, 0.8028, 0.7532], ["Al", 0.7158, 0.1853, 0.7801], ["O", 0.3672, 0.8057, 0.7536], ["Hf", 0.4628, 0.1654, 0.8723], ["Al", 0.7894, 0.302, 0.8442], ["O", 0.9654, 0.9718, 0.659], ["Al", 0.8306, 0.589, 0.8267], ["O", 0.0143, 0.323, 0.8011], ["O", 0.3501, 0.1969, 0.9608], ["Al", 0.8561, 0.1822, 0.8982], ["N", 0.3994, 0.6577, 0.7092], ["O", 0.1526, 0.5027, 0.9072], ["O", 0.5315, 0.5044, 0.9603], ["Al", 0.8122, 0.3272, 0.9472], ["O", 0.7645, 0.7699, 0.9036], ["N", 0.4655, 0.3558, 0.8601], ["Al", 0.5127, 0.3411, 0.9417], ["O", 0.1481, 0.433, 0.7107], ["O", 0.7953, 0.1157, 0.6616], ["O", 0.9507, 0.0813, 0.8156], ["Al", 0.039, 0.8768, 0.6765], ["Al", 0.5048, 0.6529, 0.6772], ["O", 0.6435, 0.9712, 0.7113], ["O", 0.2438, 0.8901, 0.9569], ["Al", 0.2906, 0.6298, 0.8877], ["Al", 0.2218, 0.8052, 0.7345], ["O", 0.9229, 0.7029, 0.6636], ["Al", 0.1047, 0.9293, 0.8743], ["O", 0.1373, 0.2034, 0.7615], ["N", 0.695, 0.8423, 0.9547], ["O", 0.2633, 0.0747, 0.8553], ["Al", 0.2308, 0.1567, 0.8249], ["O", 0.538, 0.0696, 0.7671], ["O", 0.116, 0.2768, 0.6596], ["O", 0.4639, 0.9858, 0.8612], ["O", 0.315, 0.1326, 0.7538], ["O", 0.818, 0.12, 0.7621], ["Al", 0.2213, 0.6004, 0.6884], ["Al", 0.9588, 0.5904, 0.686], ["Al", 0.4366, 0.8968, 0.7873], ["Hf", 0.174, 0.1794, 0.6914], ["N", 0.1137, 0.9714, 0.9134], ["O", 0.3429, 0.9566, 0.7152], ["O", 0.0421, 0.0606, 0.9619], ["Al", 0.3255, 0.482, 0.7261], ["Al", 0.4564, 0.6833, 0.8399], ["O", 0.1954, 0.8905, 0.6603], ["Al", 0.9719, 0.4562, 0.7926], ["N", 0.8096, 0.3779, 0.7684]]}, "structure_after_r2scan": {"lattice_angstrom": [[9.567, 5.524, 0.0], [-9.567, 5.524, 0.0], [0.0, 0.0, 45.212]], "sites_fractional": [["Ga", 0.0014, 0.4953, 0.6227], ["Ga", 0.1702, 0.8368, 0.6201], ["Ga", 0.994, 0.9962, 0.6183], ["Ga", 0.1613, 0.3261, 0.6203], ["Ga", 0.3297, 0.6613, 0.6182], ["Ga", 0.3317, 0.1649, 0.6214], ["Ga", 0.4947, 0.4925, 0.6192], ["Ga", 0.6613, 0.8249, 0.62], ["Ga", 0.5005, 0.9987, 0.6198], ["Ga", 0.6636, 0.3357, 0.6223], ["Ga", 0.8419, 0.6658, 0.6227], ["Ga", 0.8251, 0.1578, 0.6199], ["N", 0.1639, 0.6665, 0.6067], ["N", 0.3357, 0.0017, 0.606], ["N", 0.1646, 0.1612, 0.6065], ["N", 0.3269, 0.4919, 0.6051], ["N", 0.4988, 0.8311, 0.6059], ["N", 0.4955, 0.3279, 0.6059], ["N", 0.6699, 0.6611, 0.6076], ["N", 0.8266, 0.9937, 0.6057], ["N", 0.6654, 0.1686, 0.6068], ["N", 0.8357, 0.4988, 0.6078], ["N", 0.0009, 0.8323, 0.606], ["N", 0.9944, 0.326, 0.6067], ["Ga", 0.1656, 0.6665, 0.5634], ["Ga", 0.3338, 0.0007, 0.5631], ["Ga", 0.1673, 0.1665, 0.5632], ["Ga", 0.3323, 0.4984, 0.5626], ["Ga", 0.5002, 0.8336, 0.5629], ["Ga", 0.4995, 0.3322, 0.5632], ["Ga", 0.6681, 0.6659, 0.5637], ["Ga", 0.8322, 0.9995, 0.5627], ["Ga", 0.6666, 0.1678, 0.5635], ["Ga", 0.8338, 0.5, 0.5642], ["Ga", 0.9998, 0.8324, 0.5631], ["Ga", 0.9993, 0.3329, 0.5635], ["N", 0.0, 0.5, 0.549], ["N", 0.1667, 0.8333, 0.549], ["N", 0.0, 0.0, 0.549], ["N", 0.1667, 0.3333, 0.549], ["N", 0.3333, 0.6667, 0.549], ["N", 0.3333, 0.1667, 0.549], ["N", 0.5, 0.5, 0.549], ["N", 0.6667, 0.8333, 0.549], ["N", 0.5, 0.0, 0.549], ["N", 0.6667, 0.3333, 0.549], ["N", 0.8333, 0.6667, 0.549], ["N", 0.8333, 0.1667, 0.549], ["Ga", 0.0, 0.5, 0.5057], ["Ga", 0.1667, 0.8333, 0.5057], ["Ga", 0.0, 0.0, 0.5057], ["Ga", 0.1667, 0.3333, 0.5057], ["Ga", 0.3333, 0.6667, 0.5057], ["Ga", 0.3333, 0.1667, 0.5057], ["Ga", 0.5, 0.5, 0.5057], ["Ga", 0.6667, 0.8333, 0.5057], ["Ga", 0.5, 0.0, 0.5057], ["Ga", 0.6667, 0.3333, 0.5057], ["Ga", 0.8333, 0.6667, 0.5057], ["Ga", 0.8333, 0.1667, 0.5057], ["N", 0.1667, 0.6667, 0.4915], ["N", 0.3333, 1.0, 0.4915], ["N", 0.1667, 0.1667, 0.4915], ["N", 0.3333, 0.5, 0.4915], ["N", 0.5, 0.8333, 0.4915], ["N", 0.5, 0.3333, 0.4915], ["N", 0.6667, 0.6667, 0.4915], ["N", 0.8333, 1.0, 0.4915], ["N", 0.6667, 0.1667, 0.4915], ["N", 0.8333, 0.5, 0.4915], ["N", 0.0, 0.8333, 0.4915], ["N", 1.0, 0.3333, 0.4915], ["Ga", 0.1667, 0.6667, 0.4482], ["Ga", 0.3333, 1.0, 0.4482], ["Ga", 0.1667, 0.1667, 0.4482], ["Ga", 0.3333, 0.5, 0.4482], ["Ga", 0.5, 0.8333, 0.4482], ["Ga", 0.5, 0.3333, 0.4482], ["Ga", 0.6667, 0.6667, 0.4482], ["Ga", 0.8333, 1.0, 0.4482], ["Ga", 0.6667, 0.1667, 0.4482], ["Ga", 0.8333, 0.5, 0.4482], ["Ga", 0.0, 0.8333, 0.4482], ["Ga", 1.0, 0.3333, 0.4482], ["N", 0.0, 0.5, 0.4341], ["N", 0.1667, 0.8333, 0.4341], ["N", 0.0, 0.0, 0.4341], ["N", 0.1667, 0.3333, 0.4341], ["N", 0.3333, 0.6667, 0.4341], ["N", 0.3333, 0.1667, 0.4341], ["N", 0.5, 0.5, 0.4341], ["N", 0.6667, 0.8333, 0.4341], ["N", 0.5, 0.0, 0.4341], ["N", 0.6667, 0.3333, 0.4341], ["N", 0.8333, 0.6667, 0.4341], ["N", 0.8333, 0.1667, 0.4341], ["Ga", 0.0, 0.5, 0.3908], ["Ga", 0.1667, 0.8333, 0.3908], ["Ga", 0.0, 0.0, 0.3908], ["Ga", 0.1667, 0.3333, 0.3908], ["Ga", 0.3333, 0.6667, 0.3908], ["Ga", 0.3333, 0.1667, 0.3908], ["Ga", 0.5, 0.5, 0.3908], ["Ga", 0.6667, 0.8333, 0.3908], ["Ga", 0.5, 0.0, 0.3908], ["Ga", 0.6667, 0.3333, 0.3908], ["Ga", 0.8333, 0.6667, 0.3908], ["Ga", 0.8333, 0.1667, 0.3908], ["N", 0.1667, 0.6667, 0.3766], ["N", 0.3333, 1.0, 0.3766], ["N", 0.1667, 0.1667, 0.3766], ["N", 0.3333, 0.5, 0.3766], ["N", 0.5, 0.8333, 0.3766], ["N", 0.5, 0.3333, 0.3766], ["N", 0.6667, 0.6667, 0.3766], ["N", 0.8333, 1.0, 0.3766], ["N", 0.6667, 0.1667, 0.3766], ["N", 0.8333, 0.5, 0.3766], ["N", 0.0, 0.8333, 0.3766], ["N", 1.0, 0.3333, 0.3766], ["H", 0.3333, 1.0, 0.3541], ["H", 0.1667, 0.1667, 0.3541], ["H", 0.3333, 0.5, 0.3541], ["H", 0.5, 0.8333, 0.3541], ["H", 0.6667, 0.6667, 0.3541], ["H", 0.6667, 0.1667, 0.3541], ["H", 0.8333, 0.5, 0.3541], ["H", 0.0, 0.8333, 0.3541], ["H", 1.0, 0.3333, 0.3541], ["Ga", 0.9973, 0.5012, 0.0019], ["Ga", 0.1771, 0.8427, 0.9978], ["Ga", 0.0065, 0.0106, 0.001], ["Ga", 0.165, 0.3344, 0.0003], ["Ga", 0.3301, 0.6652, 0.0015], ["Ga", 0.337, 0.1729, 0.0015], ["Ga", 0.5051, 0.5052, 0.0003], ["Ga", 0.6722, 0.8322, 0.9962], ["Ga", 0.5037, 0.9988, 0.0003], ["Ga", 0.6643, 0.3348, 0.0016], ["Ga", 0.8376, 0.6753, 0.9967], ["Ga", 0.8315, 0.1653, 0.0015], ["N", 0.1641, 0.6712, 0.0143], ["N", 0.3395, 0.0055, 0.0141], ["N", 0.1723, 0.1743, 0.0154], ["N", 0.3341, 0.5003, 0.0137], ["N", 0.5016, 0.83, 0.0139], ["N", 0.5017, 0.3378, 0.0152], ["N", 0.6721, 0.6705, 0.0139], ["N", 0.8351, 0.0012, 0.0143], ["N", 0.6654, 0.1679, 0.0151], ["N", 0.8322, 0.5058, 0.0134], ["N", 0.0077, 0.8399, 0.0119], ["N", 0.9987, 0.3336, 0.015], ["Ga", 0.1663, 0.6681, 0.0575], ["Ga", 0.3342, 0.0003, 0.0573], ["Ga", 0.1673, 0.1679, 0.058], ["Ga", 0.3337, 0.4998, 0.0572], ["Ga", 0.5013, 0.8328, 0.0569], ["Ga", 0.5002, 0.3341, 0.0579], ["Ga", 0.6681, 0.6681, 0.0567], ["Ga", 0.8327, 0.9993, 0.0572], ["Ga", 0.666, 0.1665, 0.0578], ["Ga", 0.8329, 0.5017, 0.057], ["Ga", 0.001, 0.8335, 0.0562], ["Ga", 0.9998, 0.3328, 0.0578], ["N", 0.0, 0.5, 0.0716], ["N", 0.1667, 0.8333, 0.0716], ["N", 0.0, 0.0, 0.0716], ["N", 0.1667, 0.3333, 0.0716], ["N", 0.3333, 0.6667, 0.0716], ["N", 0.3333, 0.1667, 0.0716], ["N", 0.5, 0.5, 0.0716], ["N", 0.6667, 0.8333, 0.0716], ["N", 0.5, 0.0, 0.0716], ["N", 0.6667, 0.3333, 0.0716], ["N", 0.8333, 0.6667, 0.0716], ["N", 0.8333, 0.1667, 0.0716], ["Ga", 0.0, 0.5, 0.1149], ["Ga", 0.1667, 0.8333, 0.1149], ["Ga", 0.0, 0.0, 0.1149], ["Ga", 0.1667, 0.3333, 0.1149], ["Ga", 0.3333, 0.6667, 0.1149], ["Ga", 0.3333, 0.1667, 0.1149], ["Ga", 0.5, 0.5, 0.1149], ["Ga", 0.6667, 0.8333, 0.1149], ["Ga", 0.5, 0.0, 0.1149], ["Ga", 0.6667, 0.3333, 0.1149], ["Ga", 0.8333, 0.6667, 0.1149], ["Ga", 0.8333, 0.1667, 0.1149], ["N", 0.1667, 0.6667, 0.129], ["N", 0.3333, 1.0, 0.129], ["N", 0.1667, 0.1667, 0.129], ["N", 0.3333, 0.5, 0.129], ["N", 0.5, 0.8333, 0.129], ["N", 0.5, 0.3333, 0.129], ["N", 0.6667, 0.6667, 0.129], ["N", 0.8333, 1.0, 0.129], ["N", 0.6667, 0.1667, 0.129], ["N", 0.8333, 0.5, 0.129], ["N", 0.0, 0.8333, 0.129], ["N", 1.0, 0.3333, 0.129], ["Ga", 0.1667, 0.6667, 0.1723], ["Ga", 0.3333, 1.0, 0.1723], ["Ga", 0.1667, 0.1667, 0.1723], ["Ga", 0.3333, 0.5, 0.1723], ["Ga", 0.5, 0.8333, 0.1723], ["Ga", 0.5, 0.3333, 0.1723], ["Ga", 0.6667, 0.6667, 0.1723], ["Ga", 0.8333, 1.0, 0.1723], ["Ga", 0.6667, 0.1667, 0.1723], ["Ga", 0.8333, 0.5, 0.1723], ["Ga", 0.0, 0.8333, 0.1723], ["Ga", 1.0, 0.3333, 0.1723], ["N", 0.0, 0.5, 0.1865], ["N", 0.1667, 0.8333, 0.1865], ["N", 0.0, 0.0, 0.1865], ["N", 0.1667, 0.3333, 0.1865], ["N", 0.3333, 0.6667, 0.1865], ["N", 0.3333, 0.1667, 0.1865], ["N", 0.5, 0.5, 0.1865], ["N", 0.6667, 0.8333, 0.1865], ["N", 0.5, 0.0, 0.1865], ["N", 0.6667, 0.3333, 0.1865], ["N", 0.8333, 0.6667, 0.1865], ["N", 0.8333, 0.1667, 0.1865], ["Ga", 0.0, 0.5, 0.2298], ["Ga", 0.1667, 0.8333, 0.2298], ["Ga", 0.0, 0.0, 0.2298], ["Ga", 0.1667, 0.3333, 0.2298], ["Ga", 0.3333, 0.6667, 0.2298], ["Ga", 0.3333, 0.1667, 0.2298], ["Ga", 0.5, 0.5, 0.2298], ["Ga", 0.6667, 0.8333, 0.2298], ["Ga", 0.5, 0.0, 0.2298], ["Ga", 0.6667, 0.3333, 0.2298], ["Ga", 0.8333, 0.6667, 0.2298], ["Ga", 0.8333, 0.1667, 0.2298], ["N", 0.1667, 0.6667, 0.2439], ["N", 0.3333, 1.0, 0.2439], ["N", 0.1667, 0.1667, 0.2439], ["N", 0.3333, 0.5, 0.2439], ["N", 0.5, 0.8333, 0.2439], ["N", 0.5, 0.3333, 0.2439], ["N", 0.6667, 0.6667, 0.2439], ["N", 0.8333, 1.0, 0.2439], ["N", 0.6667, 0.1667, 0.2439], ["N", 0.8333, 0.5, 0.2439], ["N", 0.0, 0.8333, 0.2439], ["N", 1.0, 0.3333, 0.2439], ["H", 0.3333, 1.0, 0.2665], ["H", 0.1667, 0.1667, 0.2665], ["H", 0.3333, 0.5, 0.2665], ["H", 0.5, 0.8333, 0.2665], ["H", 0.6667, 0.6667, 0.2665], ["H", 0.6667, 0.1667, 0.2665], ["H", 0.8333, 0.5, 0.2665], ["H", 0.0, 0.8333, 0.2665], ["H", 1.0, 0.3333, 0.2665], ["O", 0.9433, 0.1116, 0.7063], ["O", 0.5042, 0.5756, 0.8163], ["O", 0.6724, 0.3077, 0.8685], ["O", 0.4722, 0.4855, 0.6591], ["O", 0.9549, 0.7347, 0.8097], ["N", 0.0206, 0.4842, 0.6641], ["Al", 0.4378, 0.0894, 0.7384], ["O", 0.931, 0.9592, 0.7634], ["O", 0.9573, 0.112, 0.914], ["O", 0.8466, 0.3148, 0.9113], ["O", 0.3794, 0.5367, 0.8718], ["Al", 0.5432, 0.8962, 0.8836], ["O", 0.6018, 0.5844, 0.704], ["O", 0.2928, 0.8673, 0.8083], ["O", 0.621, 0.475, 0.9147], ["O", 0.7859, 0.2566, 0.7056], ["O", 0.6015, 0.3641, 0.738], ["O", 0.3122, 0.6912, 0.8499], ["Hf", 0.9712, 0.2989, 0.6866], ["Al", 0.1147, 0.772, 0.7931], ["O", 0.6489, 0.3602, 0.6614], ["Al", 0.354, 0.0201, 0.6794], ["O", 0.8972, 0.463, 0.8278], ["O", 0.3409, 0.6443, 0.6575], ["N", 0.3335, 0.322, 0.7131], ["O", 0.5138, 0.7979, 0.8048], ["O", 0.4385, 0.1551, 0.9145], ["O", 0.1265, 0.9979, 0.8018], ["O", 0.9754, 0.4625, 0.9613], ["Al", 0.6407, 0.4506, 0.8776], ["Al", 0.8055, 0.9565, 0.6799], ["O", 0.7058, 0.6271, 0.7658], ["Al", 0.9413, 0.9017, 0.8148], ["O", 0.6625, 0.4543, 0.8089], ["Al", 0.8137, 0.979, 0.7379], ["Al", 0.1196, 0.0085, 0.7595], ["O", 0.897, 0.2315, 0.8601], ["Al", 0.3208, 0.2877, 0.7619], ["O", 0.696, 0.1712, 0.8171], ["O", 0.1801, 0.2595, 0.8464], ["Al", 0.3527, 0.8147, 0.9432], ["Al", 0.7702, 0.3744, 0.7288], ["O", 0.3633, 0.2739, 0.8016], ["O", 0.1125, 0.9841, 0.7077], ["Al", 0.3128, 0.3568, 0.8756], ["O", 0.7886, 0.1551, 0.9611], ["Al", 0.0159, 0.2317, 0.8345], ["N", 0.3995, 0.7877, 0.9076], ["Al", 0.1363, 0.4905, 0.9442], ["O", 0.8098, 0.8511, 0.7105], ["Al", 0.1196, 0.2047, 0.934], ["O", 0.2628, 0.2832, 0.9105], ["Al", 0.6213, 0.7197, 0.7912], ["O", 0.605, 0.8003, 0.8627], ["Hf", 0.5279, 0.3788, 0.6929], ["O", 0.4971, 0.0155, 0.6606], ["Al", 0.6686, 0.9837, 0.9438], ["O", 0.8427, 0.7062, 0.9558], ["O", 0.2762, 0.6471, 0.9616], ["O", 0.6598, 0.3264, 0.9598], ["O", 0.8458, 0.5369, 0.7134], ["O", 0.7535, 0.6045, 0.8587], ["Al", 0.2947, 0.8383, 0.8471], ["O", 0.7575, 0.792, 0.8183], ["Al", 0.6919, 0.4611, 0.7707], ["O", 0.3749, 0.4662, 0.7623], ["Al", 0.7602, 0.7774, 0.8618], ["Al", 0.6398, 0.1044, 0.6878], ["O", 0.6851, 0.026, 0.9048], ["O", 0.3237, 0.1624, 0.6642], ["O", 0.5162, 0.1651, 0.7031], ["Al", 0.274, 0.0415, 0.9352], ["Hf", 0.922, 0.9046, 0.9296], ["O", 0.1397, 0.7927, 0.8635], ["Al", 0.6727, 0.6469, 0.9368], ["O", 0.1258, 0.8455, 0.7574], ["O", 0.5085, 0.9573, 0.96], ["O", 0.1336, 0.6753, 0.705], ["O", 0.6521, 0.8082, 0.6613], ["Al", 0.5018, 0.8096, 0.7297], ["O", 0.0952, 0.6128, 0.7813], ["Al", 0.7047, 0.6983, 0.7314], ["Al", 0.976, 0.1469, 0.7794], ["Al", 0.4942, 0.4156, 0.8219], ["O", 0.9492, 0.8985, 0.8568], ["O", 0.1447, 0.3428, 0.9591], ["O", 0.6361, 0.8019, 0.7523], ["Al", 0.7133, 0.1784, 0.7795], ["O", 0.3662, 0.7963, 0.7537], ["Hf", 0.4617, 0.1566, 0.8717], ["Al", 0.7881, 0.2934, 0.8436], ["O", 0.9596, 0.9675, 0.6592], ["Al", 0.8296, 0.5802, 0.8266], ["O", 0.012, 0.3149, 0.8003], ["O", 0.3512, 0.1934, 0.9605], ["Al", 0.8562, 0.1768, 0.8976], ["N", 0.397, 0.6489, 0.7093], ["O", 0.1521, 0.5004, 0.907], ["O", 0.5334, 0.5007, 0.9602], ["Al", 0.8115, 0.3214, 0.9469], ["O", 0.7647, 0.7627, 0.9034], ["N", 0.4653, 0.347, 0.86], ["Al", 0.5133, 0.3369, 0.9414], ["O", 0.144, 0.4242, 0.711], ["O", 0.7917, 0.1127, 0.6617], ["O", 0.9543, 0.0751, 0.8155], ["Al", 0.0319, 0.8728, 0.677], ["Al", 0.5031, 0.6443, 0.6773], ["O", 0.6406, 0.9655, 0.7104], ["O", 0.2447, 0.8868, 0.957], ["Al", 0.2942, 0.6231, 0.8878], ["Al", 0.2166, 0.7877, 0.735], ["O", 0.9215, 0.6984, 0.6634], ["Al", 0.1053, 0.921, 0.8739], ["O", 0.1346, 0.1917, 0.761], ["N", 0.6961, 0.8384, 0.9546], ["O", 0.2624, 0.0679, 0.8552], ["Al", 0.228, 0.1472, 0.8244], ["O", 0.535, 0.0579, 0.7669], ["O", 0.1115, 0.2705, 0.6599], ["O", 0.4642, 0.9777, 0.8607], ["O", 0.3147, 0.123, 0.7537], ["O", 0.8154, 0.1113, 0.7622], ["Al", 0.2217, 0.5914, 0.688], ["Al", 0.9652, 0.59, 0.6856], ["Al", 0.4369, 0.8842, 0.7876], ["Hf", 0.1679, 0.1751, 0.6925], ["N", 0.1137, 0.9633, 0.9131], ["O", 0.3347, 0.9381, 0.7147], ["O", 0.0442, 0.0556, 0.9615], ["Al", 0.3206, 0.476, 0.7273], ["Al", 0.4586, 0.6754, 0.8395], ["O", 0.1897, 0.8898, 0.6603], ["Al", 0.9698, 0.4486, 0.7919], ["N", 0.8049, 0.3712, 0.7683]]}, "definitions": "The barrier for holes is the channel's valence edge less the insulator's, and that for electrons is the insulator's conduction edge less the channel's. By our own rule, the glass's valence edge passes over one filled level for every 20 anions, which in oxides usually puts it 0.2 to 0.7 eV under the highest, and with nitrogen can put it further. Its conduction edge passes over up to as many empty levels that are spread over fewer than ten atoms.", "run_times": ["r²SCAN and HSE06 on the channel's crystal (4 atoms): 11 s on 16 vCPUs (Intel Xeon).", "melt, quench and vibrations of the glass with PET-MAD, 6 runs (124 atoms): 1,663 to 3,257 s each on 4 vCPUs (AMD EPYC, Intel Xeon).", "r²SCAN relaxation of the glass in the DFT code, 6 runs (124 atoms): 115 to 425 s each on 16 vCPUs (AMD EPYC, Intel Xeon).", "levels of the glass in the DFT code, once with HSE06 and twice with dielectric-dependent PBE0, 6 runs (124 atoms): 215 to 1,347 s each on 16 vCPUs (AMD EPYC, Intel Xeon).", "melt and quench of the insulator on the channel with PET-MAD, 10 runs (303 atoms): 1,576 to 2,410 s each on 16 vCPUs (AMD EPYC).", "r²SCAN relaxation of the stack in the DFT code, 10 runs (393 atoms): 357 to 1,080 s each on 16 vCPUs (AMD EPYC, Intel Xeon)."]}